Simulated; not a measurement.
{"formula": "MnCoGe4", "space_group": "I4/m", "property": "plasma frequency and Fermi velocity", "method": {"name": "r²SCAN", "program": "The DFT code and BoltzTraP2 26.3.1", "known_error": "In our tests on 28 metals, its plasma frequencies missed the measured ones by 13% in the median and were mostly too high, most of all in the magnets Fe and FeSn, at 1.7 and 2.6 times the measured."}, "notes": ["BoltzTraP2 interpolated the bands from 1234 irreducible k-points. The sums over the Fermi surface are at 300 K, without spin–orbit coupling. The plasma frequency is Drude's, unscreened. All electrons are taken to have one mean free path λ, which isn't calculated. Correlations that make electrons heavier are left out.", "These are the figures of the magnetic order that is given, and can change much with that order.", "The remaining notes are on the crystal's structure and ground state.", "r²SCAN puts the magnetic metals Cr, Fe and Co too low in energy beside many of their compounds, so one that has been made can seem unstable, most of all where that element is among its competing phases.", "r²SCAN can give a metal moments that are too large, or that the real one lacks, and can choose the wrong order."], "caution": "The crystal's structure or ground state is in some doubt; see the notes after the results.", "values": {"plasma_frequency_eV": 2.82, "rms_fermi_velocity_1e5_m_per_s": 4.56, "resistivity_times_mean_free_path_1e-16_ohm_m2": 30.9, "lowest_plasma_frequency_eV": 2.71, "highest_plasma_frequency_eV": 2.88, "resistivity_times_mean_free_path_along_best_axis_1e-16_ohm_m2": 30.1, "resistivity_times_mean_free_path_along_worst_axis_1e-16_ohm_m2": 32.5, "spin_polarisation_of_current_percent": 71}, "structure": {"cell": {"a": 5.869, "c": 10.531}, "sites": [["Mn", "2a", 0, 0, 0], ["Mn", "2b", 0, 0, 0.5], ["Co", "4e", 0, 0, 0.2389], ["Ge", "16i", 0.1496, 0.3409, 0.3634]], "relaxed_in": "r²SCAN", "starting_structure": "a calculated one from the Alexandria database"}, "ground_state": {"method": "r²SCAN", "program": "dft", "energy_above_hull_meV_per_atom": 163, "magnetic_order": "ferrimagnetic"}, "notes_on_the_results": {"notes": ["The plasma frequency is 2.88 eV in the ab plane and 2.71 along c, with a root mean square of 2.82.", "The resistivity times λ is 30.1 × 10⁻¹⁶ Ω m² in the ab plane and 32.5 along c, with a harmonic mean of 30.9.", "The mean plasma frequency is 2.61 eV for the majority spin and 1.08 eV for the minority spin, which add in squares. In these sums the two spins have 0.15 and 0.07 states per eV and atom, with root-mean-square velocities of 5.14 and 3.05 × 10⁵ m/s. With one relaxation time, the current's spin polarisation is 71%, in favour of the majority spin.", "The remaining notes are on the crystal's structure and ground state.", "The crystal's relaxation began in space group I4/mcm with 12 atoms in the primitive cell, and didn't keep that symmetry.", "Against the structure on which the magnetic orders were first compared, the lowest one's relaxation strains the crystal by up to 2.2% and shifts atoms by up to 0.11 Å."]}, "run_times": {"this_property": ["r²SCAN single point with band energies, 8 runs (12 atoms, 576 k-points, spin-polarised): from 21 s (bands at 67 k-points) to 58 s (bands at 617 k-points) on 16 vCPUs (AMD EPYC), summing to 5.8 min.", "BoltzTraP2, band interpolation and Boltzmann transport, 4 runs (12 atoms, 14 bands): from 6 s (67 irreducible k-points) to 17 s (1,234 irreducible k-points) on 4 vCPUs, summing to 39 s.", "Together these used 96 vCPU-minutes."]}}